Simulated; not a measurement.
{"formula": "Ga7AlAs8", "space_group": "F-43m", "property": "a dopant's or impurity's charge states, levels and formation energy", "of": {"defect": "Ce on Ga's site", "site": ["Ga", "4a", 0, 0, 0]}, "series": ["Guests on Ga's site in Ga7AlAs8 (F-43m)", "Ce on Ga's site in different crystals"], "results": {"r²SCAN": {"method": {"name": "r²SCAN supercell at one k-point, searched from several starting structures in PBEsol, corrected for its size, and set against HSE06's band edges, with the energies of the states that are stable or nearly so from a larger supercell of 128 atoms at four k-points", "program": "VASP 6.6.1 for the supercells and the alignment of the band edges, and our DFT code for the host's permittivities, gap in HSE06 and competing phases, with our own scripts for the search, the relaxations and the size correction", "known_error": "Levels of a 4f shell weren't checked against measurement. In r²SCAN, Eu's lay 1.1 and 2.9 eV nearer the valence band, in two crystals, than an empirical model of spectra puts them. Formation energies were checked only for 8 interstitial 3d metals in Si, and were 0.43 eV (16%) from measured ones on average, and mostly too low.", "formation_energies": "They are VASP's, all lowered by 0.04 eV, which is our DFT code's difference from it on single points at a charge of 0, each with its own elements. That is because VASP's PAW files here are lighter."}, "values": {"host_band_gap_in_HSE06_eV": 1.48, "stable_charges": [1, 0], "further_charges_may_be_stable": true, "transition_levels": [{"charges": "+1/0", "above_valence_band_eV": 0.3, "below_conduction_band_eV": 1.18}], "formation_energy_with_fermi_level_at_valence_band_top_eV": {"+1": 2.62, "0": 2.92}, "formation_energy_with_fermi_level_in_mid_gap_eV": 2.92, "growth_for_these_energies": {"favours_the_defect": "most", "chemical_potentials_from_elements_at_0_K_eV": {"Ce": -2.63, "Ga": 0.0}, "in_equilibrium_with": ["solid GaAs from the Materials Project", "solid CeAs from the Materials Project"]}, "unpaired_electrons": {"+1": 0, "0": 1}, "capture_of_a_carrier": {"check_of_the_relaxation_energy": {"method": "r²SCAN in VASP, on its own structures, corrected for each cell's size", "in_the_first_supercell_at_one_k_point_eV": 0.09, "in_128_atoms_with_four_k_points_eV": 0.08}, "charge_before": 1, "captures": "electron", "zero_phonon_line_eV": 1.18, "relaxation_energy_eV": 0.09, "mean_phonon_energy_meV": null, "huang_rhys_factor": null, "classical_barrier_to_nonradiative_capture_eV": null, "emission_peak_if_radiative_eV": 1.09, "emission_width_at_300_K_eV": 0.16}}, "bader_charges": {"method": "Bader's partition of r²SCAN's density in our DFT code, on VASP's structures and spins, in units of e. They are usually much smaller than formal charges.", "by_the_cell's_charge": {"+1": {"guest": 1.61, "atom_that_it_replaces": 0.77, "nearest_neighbours": [{"element": "Ga", "count": 3, "mean_charge": 0.67, "in_the_perfect_crystal": 0.77}, {"element": "As", "count": 4, "mean_charge": -0.84, "in_the_perfect_crystal": -0.77}]}, "0": {"guest": 1.55, "atom_that_it_replaces": 0.77, "nearest_neighbours": [{"element": "Ga", "count": 3, "mean_charge": 0.68, "in_the_perfect_crystal": 0.77}, {"element": "As", "count": 4, "mean_charge": -0.9, "in_the_perfect_crystal": -0.77}]}}}, "second_code": {"method": "Our DFT code repeated the stable states in r²SCAN as single points on VASP's structures and spins, with its own PAW files and its own energies of the elements. It then searched each for a lower electronic state, with the spin free and the atoms held. The structures, the band edges, any change in a larger supercell and any hydrogen-like estimate are taken from the first calculation, so those aren't checked.", "levels_above_valence_band": {"(+1/0)": {"VASP_eV": 0.3, "dft_eV": 0.27, "difference_as_percent_of_the_gap": -2.2}}, "formation_energy_from_the_elements_in_mid_gap": {"VASP_eV": 0.33, "dft_eV": 0.29, "difference_as_percent": -11.0}, "search_by_charge": {"+1": "It found no state more than 0.05 eV lower.", "0": "It found no state more than 0.05 eV lower."}}, "g0w0": {"method": "Our DFT code ran G₀W₀ from r²SCAN, without spin–orbit coupling, on the host's own cell, with a k-mesh of 2×2×2, and on the defect's closed shells, with the supercell's 64 sites and one k-point. A closed shell's quasiparticle gives the level with the atoms held, and our own code corrects that for the cell's size, taking its charge as a point. VASP's energy of the relaxation that follows is added where an electron leaves, and subtracted where one arrives. A level that takes several electrons at once is the mean of its steps. These levels weren't converged in the cell's size or checked against measurements, and a d or f level can depend strongly on the functional from which G₀W₀ starts.", "host's_gap_eV": 1.55, "levels": {"(+1/0)": {"r²SCAN's_level_as_percent_of_HSE06's_gap": 20, "doubt": "Our DFT code warned of this quasiparticle, or it mixes several of r²SCAN's orbitals.", "G₀W₀'s_level_above_its_valence_band_eV": 0.53, "as_percent_of_its_gap": 34, "steps": [{"from_charge": 1, "to_charge": 0, "G₀W₀'s_level_with_the_atoms_held_eV": 0.56, "r²SCAN's_relaxation_energy_eV": 0.09, "change_in_a_larger_supercell_eV": 0.06}]}}}}, "HSE06": {"method": {"name": "HSE06 supercell at one k-point, with the atoms relaxed from where r²SCAN left them after a search in PBEsol, and corrected for its size, with r²SCAN's changes of energy in a larger supercell of 128 atoms at four k-points", "program": "Our DFT code, after the semilocal runs in VASP 6.6.1, with our own scripts for the search, the relaxations and the size correction", "known_error": "Levels of a 4f shell weren't checked against measurement. In r²SCAN, Eu's lay 1.1 and 2.9 eV nearer the valence band, in two crystals, than an empirical model of spectra puts them."}, "values": {"host_band_gap_eV": 1.48, "stable_charges": null, "transition_levels": [{"charges": "+1/0", "above_valence_band_eV": null, "below_conduction_band_eV": null}]}}, "DD-RSH-CAM": {"method": {"name": "DD-RSH-CAM supercell at one k-point, with the atoms relaxed from where r²SCAN left them after a search in PBEsol, and corrected for its size, with r²SCAN's changes of energy in a larger supercell of 128 atoms at four k-points", "program": "Our DFT code, after the semilocal runs in VASP 6.6.1, with our own scripts for the search, the relaxations and the size correction", "known_error": "Levels of a 4f shell weren't checked against measurement. In r²SCAN, Eu's lay 1.1 and 2.9 eV nearer the valence band, in two crystals, than an empirical model of spectra puts them."}, "values": {"host_band_gap_eV": 1.71, "stable_charges": null, "transition_levels": [{"charges": "+1/0", "above_valence_band_eV": null, "below_conduction_band_eV": null}]}}}, "agreement": "This defect has settled charges or levels only in r²SCAN, so no other functional confirms them. At a charge of +1 their spins differ, with a net moment of 0 μB in r²SCAN, 0 μB in HSE06 and 2 μB in DD-RSH-CAM.", "formation_energy_from_the_elements_in_mid_gap": {"about": "The guest comes from its element at 0 K, and any atom that it replaces returns to its own, so no compound limits their chemical potentials. The Fermi level is in the middle of HSE06's gap, and each method has its own lowest charge there. The elements have r²SCAN's structures and magnetic orders in each method, but for weak moments and moves worth under 0.05 eV, and any change that r²SCAN found in a larger supercell is added in each. Unless it's noted otherwise, the r²SCAN and rev-vdW-DF2 values are VASP's, shifted by our DFT code's difference from it on single points in r²SCAN. The HSE06 value comes from the same code and supercells as its levels, with no dispersion forces. The rev-vdW-DF2 value comes from single points in VASP on r²SCAN's structures and spins, at each charge within 0.5 eV of the lowest in r²SCAN. HSE06's and rev-vdW-DF2's formation energies haven't been checked against measurements.", "r²SCAN": {"program": "VASP, shifted towards our DFT code", "charge": 0, "energy_eV": 0.29}, "HSE06": {"no_value": "It isn't settled in this method."}, "rev-vdW-DF2": {"program": "VASP, shifted towards our DFT code", "charge": 0, "energy_eV": 0.78}, "agreement": {"on_the_sign": "they agree", "spread_eV": 0.49, "spread_as_percent_of_the_mean_size": 92}}, "explaining_quantities": {"about": "These are for the first supercell, and the charges that came out stable, except those whose energy is only an estimate. Each functional relaxes from the last one's structure, and stops once it's predicted to gain under 8 meV more (16 in r²SCAN, after its first step), so distances may be a few hundredths of an Å off its own minimum, or still the last one's. One k-point can split bonds that should be equal, by as much as 6% for a soft centre in a narrow gap, and so a splitting of that size doesn't show a real distortion. A guest's move off its site may be false too. Orbitals are Kohn–Sham ones at the supercell's one k-point, which misses the band edges, and count from that functional's own valence-band top with no correction for the cell's charge, so they aren't transition levels. The nearest atoms needn't all be bonded.", "host_band_edges_on_r²SCAN's_structure_with_the_mean_potentials_aligned": {"r²SCAN": {"valence_band_top_eV": 0.0, "conduction_band_bottom_eV": 1.06}, "HSE06": {"valence_band_top_eV": -0.17, "conduction_band_bottom_eV": 1.31}}, "host_static_permittivity_in_r²SCAN_principal_values": [13.1, 13.1, 13.1], "r²SCAN": {"moments_and_shares": "within VASP's atomic spheres", "nearest_atoms_of_the_replaced_atom_Å": {"As": [2.45, 2.46, 2.46, 2.46]}, "by_charge": {"+1": {"nearest_atoms_Å": {"As": [2.71, 2.71, 2.71, 3.31], "Ga": [3.2, 3.2, 3.2]}, "guest_off_its_site_Å": 1.28, "largest_move_of_a_host_atom_Å": 0.43, "the_cell's_moment_μB": 0, "highest_filled_orbital": {"eV": -0.23, "percent_on_the_guest": 12}, "lowest_empty_orbital": {"eV": 0.33, "percent_on_the_guest": 94}}, "0": {"nearest_atoms_Å": {"As": [2.74, 2.74, 2.74, 3.25], "Ga": [3.25, 3.25, 3.27]}, "guest_off_its_site_Å": 1.19, "largest_move_of_a_host_atom_Å": 0.41, "the_cell's_moment_μB": 1, "moment_on_the_guest_μB": 0.97, "highest_filled_orbital": {"eV": 0.69, "percent_on_the_guest": 96}, "lowest_empty_orbital": {"eV": 1.56, "percent_on_the_guest": 34}}}}, "HSE06": {"moments_and_shares": "Hirshfeld's and Voronoi's, in our DFT code", "nearest_atoms_of_the_replaced_atom_Å": {"As": [2.45, 2.46, 2.46, 2.46]}, "by_charge": {"+1": {"is_settled": false, "nearest_atoms_Å": {"As": [2.76, 2.77, 2.78, 3.11], "Ga": [3.3, 3.38, 3.42]}, "guest_off_its_site_Å": 1.05, "largest_move_of_a_host_atom_Å": 0.67, "the_cell's_moment_μB": 0, "moment_on_the_guest_μB": 0.85, "highest_filled_orbital": {"eV": -0.21, "percent_on_the_guest": 4}, "lowest_empty_orbital": {"eV": 0.27, "percent_on_the_guest": 14}}, "0": {"is_settled": false, "nearest_atoms_Å": {"As": [2.74, 2.74, 2.75, 3.18], "Ga": [3.28, 3.28, 3.29]}, "guest_off_its_site_Å": 1.14, "largest_move_of_a_host_atom_Å": 0.42, "the_cell's_moment_μB": 1, "moment_on_the_guest_μB": 1.01, "highest_filled_orbital": {"eV": -0.14, "percent_on_the_guest": 11}, "lowest_empty_orbital": {"eV": 2.01, "percent_on_the_guest": 1}}}}, "DD-RSH-CAM": {"moments_and_shares": "Hirshfeld's and Voronoi's, in our DFT code", "nearest_atoms_of_the_replaced_atom_Å": {"As": [2.46, 2.46, 2.46, 2.46]}, "by_charge": {"+1": {"is_settled": false, "nearest_atoms_Å": {"As": [2.77, 2.77, 2.8, 3.08], "Ga": [3.3, 3.4, 3.4]}, "guest_off_its_site_Å": 1.05, "largest_move_of_a_host_atom_Å": 0.68, "the_cell's_moment_μB": 2, "moment_on_the_guest_μB": 1.14, "highest_filled_orbital": {"eV": -0.21, "percent_on_the_guest": 5}, "lowest_empty_orbital": {"eV": 0.36, "percent_on_the_guest": 10}}, "0": {"is_settled": false, "nearest_atoms_Å": {"As": [2.75, 2.75, 2.75, 3.14], "Ga": [3.3, 3.31, 3.31]}, "guest_off_its_site_Å": 1.11, "largest_move_of_a_host_atom_Å": 0.43, "the_cell's_moment_μB": 1, "moment_on_the_guest_μB": 1.01, "highest_filled_orbital": {"eV": -0.14, "percent_on_the_guest": 6}, "lowest_empty_orbital": {"eV": 2.12, "percent_on_the_guest": 1}}}}}, "structure": {"host": {"relaxed_in": "r²SCAN", "relaxed_by": "our DFT code", "cell": {"a": 11.34}, "sites": [["Ga", "4a", 0, 0, 0], ["Ga", "24g", 0.0002, 0.25, 0.25], ["Al", "4b", 0.5, 0.5, 0.5], ["As", "16e", 0.3751, 0.3751, 0.3751], ["As", "16e", 0.875, 0.875, 0.875]], "starting_structure": "an ordered model of a disordered alloy, made by putting other elements into a structure from the Materials Project or the Crystallography Open Database and relaxing it with the learned potential PET-OMat"}, "defect_in_r²SCAN": {"supercell_vectors_Å": [[0.0, 11.34, 0.0], [-11.34, 0.0, 0.0], [0.0, 0.0, 11.34]], "the_16_nearest_atoms_from_the_guest_by_charge_Å": {"+1": [["As", -0.8, -0.8, -2.47], ["As", -0.8, 2.47, 0.8], ["As", 2.46, -0.8, 0.8], ["Ga", -2.17, 0.9, 2.17], ["Ga", 0.9, -2.17, 2.17], ["Ga", -2.17, -2.17, -0.9], ["As", 1.91, 1.91, -1.91], ["As", -0.64, -0.63, 3.44], ["As", -3.44, -0.63, 0.63], ["As", -0.64, -3.44, 0.63], ["Ga", 0.79, -2.17, -3.69], ["Ga", 3.69, 0.79, 2.17], ["Ga", -2.17, 3.69, -0.79], ["Ga", 0.79, 3.69, 2.17], ["Ga", -2.17, 0.79, -3.69], ["Ga", 3.69, -2.17, -0.79]], "0": [["As", 2.44, -0.89, 0.89], ["As", -0.88, 2.44, 0.89], ["As", -0.88, -0.9, -2.44], ["As", 1.88, 1.87, -1.87], ["Ga", -2.21, 0.84, 2.23], ["Ga", -2.21, -2.23, -0.84], ["Ga", 0.85, -2.23, 2.23], ["As", -3.5, -0.7, 0.69], ["As", -0.68, -0.7, 3.51], ["As", -0.68, -3.51, 0.7], ["Ga", -2.21, 0.72, -3.63], ["Ga", -2.21, 3.63, -0.72], ["Ga", 0.73, 3.63, 2.23], ["Ga", 0.73, -2.23, -3.63], ["Ga", 3.64, 0.71, 2.22], ["Ga", 3.64, -2.22, -0.72]]}}}, "notes": {"on all the methods": ["Charges from +1 to −1 were calculated, in a supercell of 64 atoms whose images lie 11.3 Å apart. There, at one mean-value k-point, away from Γ, VASP relaxed 49 defect structures with PBEsol, and then, with r²SCAN, the best at each charge that the defect held. A relaxation stops, often at its first step in the second functional, once it is predicted to gain under 4 meV more in the first or 8 meV in the second (16 after its first step), and that gain is counted. One that runs out of steps may have up to 50 meV left. The size correction (after Kumagai and Oba) uses a static permittivity of 13.1. Of the structures in PBEsol, 24 began from random distortions on the reported site, at charges of +1 and 0. Where PBEsol left other forms near the best there, the lowest few were relaxed in r²SCAN too. That stage found no clearly lower state that is counted. Since the first supercell's size can decide between close structures, two more of them, at a charge of 0, were relaxed in r²SCAN in a larger one too. No clearly lower state came of that. Each of two sites of Ga had its own search through the charges. The numbers here are for the site Ga1, on which the defect costs least in r²SCAN, to within 0.05 eV, at a charge of 0.", "The levels on the other site are only for information, and are from r²SCAN's energies in the first supercell, counted from HSE06's valence-band top. On Ga2 it costs 0.02 eV more in mid-gap, and has (+1/0) at 0.22 eV.", "Only the nearest neighbours are listed, so longer bonds may be left out.", "An element's sites are numbered in the order in which the structure lists them.", "Every value leaves out spin–orbit coupling, which in r²SCAN narrows the host's gap by 0.10 eV (10%).", "The host was relaxed with its symmetry kept. On a coarser k-mesh that both codes took, VASP's gap with the supercell's PAW files differs from our DFT code's in HSE06 by −0.015 eV (−1.0%), and in DD-RSH-CAM by −0.066 eV (−3.8%). The conduction-band bottom is set by our DFT code's gap, so depths below it from VASP's cells would change by as much against VASP's own.", "DD-RSH-CAM's share of exact exchange comes from the electronic permittivity in r²SCAN, and wasn't made self-consistent. Fitted to the screening in the random-phase approximation on r²SCAN's bands, its inverse range is 1.20 Å⁻¹.", "The search can still miss a lower structure. In 91 settled defects of a random sample, twelve further random starting structures at each charge that they held lowered the least energy at some Fermi level by over 0.1 eV in 11, in r²SCAN's first supercell. The median of those falls was 0.4 eV (17% of the gap), and the largest 1.9 eV. Counting unstable charges too, 27 of 424 states fell by over 0.1 eV. This record's values include no such further random structures.", "To scale any error here, 0.1 eV is 6.7% of this crystal's gap in HSE06. The tests and other runs of ours that the methods' notes cite mostly used earlier builds of the programs."], "on r²SCAN": ["Aligned by the mean electrostatic potential, HSE06's valence-band top lies 0.17 eV below r²SCAN's, and its conduction-band bottom 0.25 eV above r²SCAN's, whose gap is 1.06 eV with the supercell's settings. Unless it is said below, a deep level stays put while those edges move, so its depth changes by that edge's shift.", "With r²SCAN, VASP also relaxed the states that are stable or nearly so in a larger supercell, of 128 atoms whose images lie 16.0 Å apart, and corrected them likewise. That changed their energies by +0.15 eV at +1 and +0.21 eV at 0. In that cell they and the perfect crystal were last relaxed with four k-points in place of one, which by itself changed their energies by up to 0.08 eV. The results include those changes, while the structures and the relaxation that follows a capture are the first cell's. Any other charge takes the change of the nearest one that was repeated. Counting from the valence-band top, the first cell alone gave (+1/0) at 0.24 eV. A still larger cell might move the formation energy by up to as much again, either way.", "At a charge of +1, it has 4 As at 2.71 to 3.31 Å and 3 Ga at 3.20 Å, where Ga had 4 As at 2.46 Å, and lies 1.3 Å off the site. At a charge of 0, with one unpaired electron and 96% of the atoms' spin on one Ce, it has 4 As at 2.74 to 3.25 Å and 3 Ga at 3.26 Å, where Ga had 4 As at 2.46 Å, and lies 1.2 Å off the site.", "These energies put the crystal 2 meV per atom above its competing phases of other formulas, which is within the functional's error, so it is taken as level with them, which narrows the chemical potentials' range or fixes them.", "At a charge of +1 the defect can capture an electron from the conduction-band bottom, which frees 1.18 eV. The atoms then move, by 1.5 amu^½ Å in mass-weighted distance, and give 0.09 eV to phonons, so the emission peaks at 1.09 eV. They relax too little within the cell for the phonons' energy to be told from noise, but by a classical estimate the band is 0.16 eV wide at half its height at 300 K. As it came, that energy is 23 meV, for a Huang–Rhys factor of 4.0, which is only for information. The two states' parabolas cross 3.3 eV up, which is the classical barrier to capture without light. Any error in HSE06's gap passes into these energies. This isn't the light of a transition within Ce's own d or f shells, which wasn't calculated. With so little relaxation the barrier can't be told from noise either. In our tests of an earlier version of this method in GaN, emission peaks were 0.15 to 0.9 eV too low, or 4 to 26% of its gap.", "Where Ce has a partly filled d or f shell, its levels are less sure, since r²SCAN misplaces such a shell. Spin–orbit coupling is left out, though it is strong in the f shell of Ce. At a charge of −1 the extra electrons spread widely from each of the search's usual starting structures that settled in PBEsol, whose conduction band lies too low. So four distorted starting structures were relaxed again at a k-point where that band lies 0.73 eV higher. The lowest structure that kept those electrons localised wasn't the best at that charge back at the usual k-point. A DX centre isn't ruled out.", "The chemical potentials rest on energies at 0 K in r²SCAN, by our DFT code, of the elements, the host and any competing phases, each relaxed within its symmetry and searched for lower magnetic states in small cells. Those phases were picked from lists of known and predicted crystals by earlier calculations and learned potentials' estimates, so one may have been missed. Unmeasured cells that seem to be only the host with a little of the guest weren't counted.", "The formation energy depends only on the difference between the two chemical potentials, and other pairs may give the same."], "on HSE06": ["Our DFT code then relaxed the perfect cell and two of the defect's structures in HSE06, on the same lattice. The perfect cell's atoms hardly moved. The valence-band top and the gap of 1.48 eV are HSE06's by our DFT code for the crystal's own cell, whose atoms were relaxed likewise, but on a k-mesh and with its symmetry kept. That hardly changed the gap.", "A carrier is widely spread in the hybrid. In so small a cell such a hole's exchange with itself and the size correction tend to make its level too deep, and it may really be shallow. The levels beside a charge of +1 aren't settled.", "At each structure's end our DFT code searched for a lower electronic state, with the net spin free. The atoms were held in that search, so it can miss a state that is lower only once they have moved. At a charge of +1 the state that counts is that search's, with opposed moments and no net spin, and lies 0.33 eV below the state with no net spin from which the search began, which is part of its gain on relaxing.", "With r²SCAN, VASP also relaxed the states that are stable or nearly so in a larger supercell, of 128 atoms whose images lie 16.0 Å apart, and corrected them likewise. That changed their energies by +0.15 eV at +1 and +0.21 eV at 0. In that cell they and the perfect crystal were last relaxed with four k-points in place of one, which by itself changed their energies by up to 0.08 eV. HSE06 wasn't run in that cell, and its energies at those charges are given the same changes. Any other charge takes the change of the nearest one that was repeated.", "As the Fermi level rises through the gap, the defect's charge seems to go from +1 to 0. (+1/0) isn't settled, and came out 0.01 eV above the valence-band top and 1.48 eV below the conduction-band bottom. No negative state was found to be stable in the gap.", "Counting from the valence-band top, the study from r²SCAN's energies, in the same gap, has (+1/0) at 0.30 eV.", "At a charge of +1, it has 4 As at 2.76 to 3.11 Å and 1 Ga at 3.30 Å, where Ga had 4 As at 2.46 Å, and lies 1.1 Å off the site. At a charge of 0, with one unpaired electron and 97% of the atoms' spin on one Ce, it has 4 As at 2.74 to 3.18 Å and 3 Ga at 3.29 Å, where Ga had 4 As at 2.46 Å, and lies 1.1 Å off the site.", "The defect's own relaxation in HSE06 gained 0.37 eV at +1 and 0.01 eV at 0. At a charge of +1 a carrier has a wide orbital, which in so small a cell gains up to 0.09 eV too much by exchange with itself, so it may be bound that much less.", "Where Ce has a partly filled d or f shell, its levels are less sure, since its starting structures and spins come from semilocal functionals, and a hybrid too can misplace such a shell. Spin–orbit coupling is left out, though it is strong in the f shell of Ce. At a charge of −1 the extra electrons spread widely from each of the search's usual starting structures that settled in PBEsol, whose conduction band lies too low. So four distorted starting structures were relaxed again at a k-point where that band lies 0.73 eV higher. The lowest structure that kept those electrons localised wasn't the best at that charge back at the usual k-point. A DX centre isn't ruled out."], "on DD-RSH-CAM": ["Our DFT code then relaxed the perfect cell and two of the defect's structures in DD-RSH-CAM, on the same lattice. The perfect cell's atoms moved by up to 0.01 Å, which gained 0.00 eV, and the defect's structures were given the same moves beforehand. The valence-band top and the gap of 1.71 eV are DD-RSH-CAM's by our DFT code for the crystal's own cell, whose atoms were relaxed likewise, but on a k-mesh and with its symmetry kept. That hardly changed the gap. DD-RSH-CAM's share of exact exchange falls from 100% at short range to 9% at long range, which is the inverse of the crystal's electronic permittivity, and is half way between at 0.4 Å.", "A carrier is widely spread in the hybrid. In so small a cell such a hole's exchange with itself and the size correction tend to make its level too deep, and it may really be shallow. The levels beside a charge of +1 aren't settled.", "At each structure's end our DFT code searched for a lower electronic state, with the net spin free. The atoms were held in that search, so it can miss a state that is lower only once they have moved. At a charge of +1 the state that counts is that search's, with two unpaired electrons, and lies 0.44 eV below the state with no net spin from which the search began, which is part of its gain on relaxing.", "With r²SCAN, VASP also relaxed the states that are stable or nearly so in a larger supercell, of 128 atoms whose images lie 16.0 Å apart, and corrected them likewise. That changed their energies by +0.15 eV at +1 and +0.21 eV at 0. In that cell they and the perfect crystal were last relaxed with four k-points in place of one, which by itself changed their energies by up to 0.08 eV. DD-RSH-CAM wasn't run in that cell, and its energies at those charges are given the same changes. Any other charge takes the change of the nearest one that was repeated.", "As the Fermi level rises through the gap, the defect's charge seems to go from +1 to 0. (+1/0) isn't settled, and came out 0.07 eV above the valence-band top and 1.64 eV below the conduction-band bottom. No negative state was found to be stable in the gap.", "Counting from the valence-band top, the study from r²SCAN's energies, in HSE06's gap of 1.5 eV, has (+1/0) at 0.30 eV. That puts (+1/0) 1.18 eV below HSE06's conduction-band bottom.", "At a charge of +1, with two unpaired electrons and 57% of the atoms' spin on one Ce, it has 4 As at 2.77 to 3.08 Å and 1 Ga at 3.30 Å, where Ga had 4 As at 2.46 Å, and lies 1.1 Å off the site. At a charge of 0, with one unpaired electron and 98% of the atoms' spin on one Ce, it has 4 As at 2.75 to 3.14 Å and 3 Ga at 3.30 Å, where Ga had 4 As at 2.46 Å, and lies 1.1 Å off the site.", "The defect's own relaxation in DD-RSH-CAM gained 0.56 eV at +1 and 0.03 eV at 0. At a charge of +1 a carrier has a wide orbital, which in so small a cell gains up to 0.15 eV too much by exchange with itself, so it may be bound that much less.", "Where Ce has a partly filled d or f shell, its levels are less sure, since its starting structures and spins come from semilocal functionals, and a hybrid too can misplace such a shell. Spin–orbit coupling is left out, though it is strong in the f shell of Ce. At a charge of −1 the extra electrons spread widely from each of the search's usual starting structures that settled in PBEsol, whose conduction band lies too low. So four distorted starting structures were relaxed again at a k-point where that band lies 0.73 eV higher. The lowest structure that kept those electrons localised wasn't the best at that charge back at the usual k-point. A DX centre isn't ruled out."]}, "run_times": ["HSE06 single point, with a search for lower states, in our DFT code (64 atoms): 180 s on 8 vCPUs (AMD EPYC).", "HSE06 relaxation, with a search for lower states, in our DFT code, 3 runs (64 atoms): 117 to 2,281 s each on 8 vCPUs (AMD EPYC).", "HSE06 band edges of the host in our DFT code, 2 runs (16 atoms): 17 to 40 s each on 16 vCPUs (AMD EPYC, Intel Xeon).", "HSE06 relaxation of the host's own cell in our DFT code (16 atoms): 37 s on 16 vCPUs (Intel Xeon).", "DD-RSH-CAM single point, with a search for lower states, in our DFT code (64 atoms): 259 s on 8 vCPUs (AMD EPYC).", "DD-RSH-CAM relaxation, with a search for lower states, in our DFT code, 3 runs (64 atoms): 169 to 5,032 s each on 8 vCPUs (AMD EPYC).", "DD-RSH-CAM band edges of the host in our DFT code (16 atoms): 20 s on 16 vCPUs (AMD EPYC).", "DD-RSH-CAM relaxation of the host's own cell in our DFT code (16 atoms): 61 s on 8 vCPUs (AMD EPYC).", "DD-RSH-CAM band edges of the host in our DFT code (16 atoms): 48 s on 8 vCPUs (AMD EPYC).", "HSE06 single point of a reference in our DFT code, 2 runs (1 to 4 atoms): 15 to 23 s each on 8 vCPUs (AMD EPYC).", "r²SCAN single point, with a search for lower states, in our DFT code, 3 runs (64 atoms): 52 to 310 s each on 8 vCPUs (AMD EPYC).", "r²SCAN single point of a reference in our DFT code, 2 runs (1 to 4 atoms): 4 to 6 s each on 8 vCPUs (AMD EPYC).", "G₀W₀ of the host in our DFT code (16 atoms): 36 s on 16 vCPUs (Intel Xeon).", "G₀W₀ of a doped supercell in our DFT code (64 atoms): 83 s on 16 vCPUs (AMD EPYC)."]}